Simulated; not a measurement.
{"formula": "CaCrO4", "space_group": "I4_1/amd", "property": "quasiparticle band gap", "method": {"name": "G₀W₀ from r²SCAN with the DFT code's correction for the incomplete basis, without phonons or spin–orbit coupling", "program": "The DFT code, with the basis correction from", "known_error": "In our tests on 28 compounds of Ti, V or Cr, G₀W₀ from r²SCAN with the basis correction and the self-energy's diagonal alone missed 9 measured band gaps by 0.3 eV on average (by 6% in the median) and by 0.9 at worst, and was too wide in 7 and too narrow in 2. It lay from 0.27 eV below to 2.61 eV above the 19 measured optical gaps, which excitons can lower, and differed from them by 32% in the median. Spin–orbit coupling was included in 24 of those tests."}, "notes": ["Excitons absorb light below this gap: by some tens of meV in a covalent semiconductor, by up to several tenths of an eV in an oxide, and by 1 to 4 eV where molecular ions or separate groups, such as NO₂⁻ or VO₄³⁻, hold them.", "Coordinates of k are in the reciprocal axes of the conventional cell."], "caution": "Some of these results are doubtful; see the notes after them.", "values": {"band_gap_eV": 4.46, "gap_type": "direct, or nearly so", "valence_top_at": "Γ", "conduction_bottom_at": "Γ", "least_direct_gap_eV": 4.46, "numerical_error_eV": 0.25, "quasiparticle_weight_at_valence_top": 0.74, "quasiparticle_weight_at_conduction_bottom": 0.75, "gap_between_the_same_states_in_r²SCAN_eV": 2.6, "gap_between_the_same_states_with_bare_exchange_eV": 13.7}, "structure": {"origin_choice": 2, "cell": {"a": 7.23, "c": 6.254}, "sites": [["Ca", "4a", 0, 0.75, 0.125], ["Cr", "4b", 0, 0.25, 0.375], ["O", "16h", 0, 0.0702, 0.2154]], "relaxed_in": "r²SCAN", "starting_structure": "a measured one from the Crystallography Open Database"}, "ground_state": {"method": "r²SCAN", "program": "dft", "energy_above_hull_meV_per_atom": 0, "band_gap_eV": 2.6, "magnetic_order": "none"}, "notes_on_the_results": {"notes": ["Other k-points, in another valley or along a flat band, lie so near an edge in energy that whether the gap is direct is too close to tell. Taken at face value, the valence band is 0.03 eV lower at a point near k = (0, 0, 0.29) than at Γ.", "On 64 k-points, with the screening and the empty bands cut off at 100 eV, G₀W₀'s gap is an unconverged 4.87 eV between the final edge states. Extrapolating the mesh, from 32 and 64 points, changes that by −0.01 eV. The DFT code's own correction for the incomplete basis, taken from two further runs on that finer mesh, one without it and one with it and with the program's own choice of bands and screening cutoff, changes it by −0.40 eV. The numerical error is about ±0.25 eV, mostly from the basis. The basis's share of that error isn't measured for this crystal, but is taken as 40% of the correction, and at least 0.25 eV.", "The compact d levels of Cr converge very slowly with the basis in GW, so where they form a band edge, the gap rests on the DFT code's correction for that basis, and may be off by a few tenths of an eV. Its accuracy isn't established for Cr, where the error may be larger.", "As is usual, this G₀W₀ takes only the self-energy's diagonal, and linearises the quasiparticle equation. The weights Z are from the runs without the basis correction.", "The DFT code gives the quasiparticle levels and their correction for the basis, and our own scripts extrapolate them in k-points and interpolate them onto a denser mesh of k-points."]}, "run_times": {"this_property": ["G₀W₀@r²SCAN quasiparticle energies with their ground state (12 atoms, 32 k-points, 419 bands, 100 eV screening cutoff): 27 s on 4 vCPUs (AMD EPYC).", "G₀W₀@r²SCAN quasiparticle energies with their ground state (12 atoms, 4×4×4 k-mesh, 419 bands, 100 eV screening cutoff): 22 s on 16 vCPUs (AMD EPYC).", "r²SCAN single point with band energies (12 atoms, 4×4×4 k-mesh, bands at 10 k-points): 7 s on 4 vCPUs (AMD EPYC).", "G₀W₀@r²SCAN quasiparticle energies without the basis correction, with their ground state (12 atoms, 4×4×4 k-mesh, 419 bands, 100 eV screening cutoff): 42 s on 4 vCPUs (Intel Xeon).", "G₀W₀@r²SCAN quasiparticle energies with the basis correction, with their ground state (12 atoms, 4×4×4 k-mesh, 288 bands, 100 eV screening cutoff): 46 s on 4 vCPUs (Intel Xeon).", "Together these used 14 vCPU-minutes."]}}